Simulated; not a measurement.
{"formula": "BiOCl", "space_group": "P4/nmm", "property": "electric field gradients and quadrupole couplings", "method": {"name": "r²SCAN+rVV10", "program": "dft", "known_error": "In our tests on 74 crystals, 83 quadrupole couplings of various elements lay typically 10% from the measured ones, and within 25% four times in five, though small ones can be far off."}, "notes": ["The gradients are for atoms at rest. Vzz is the tensor's principal value of largest size. A coupling is the size of eQVzz/h, for the isotope's tabulated quadrupole moment Q (Stone, IAEA, INDC(NDS)-0833, 2021, and for Bi arXiv:2503.19488). The gradients are calculated with harder PAW data than usual, which can change the gradients at elements other than Bi by about a tenth.", "Spin–orbit coupling is left out, which can move the gradients at and beside Bi. In our tests it moved some heavy elements' by next to nothing, and Bi's in Bi₂Se₃ by over half.", "The remaining notes are on the crystal's structure and ground state.", "Without spin–orbit coupling, a wide gap in r²SCAN+rVV10 of an oxide of Bi is typically within about 10% of the measured edge of absorption.", "With spin–orbit coupling a gap in r²SCAN+rVV10 is usually too narrow, so it needn't be nearer the real one than the gap without."], "values": {"sites": {"Bi": {"Vzz_1e21_V_per_m2": -14.3, "asymmetry": 0.0, "Vzz_axis": "along c", "isotope": "209Bi", "quadrupole_coupling_size_MHz": 146, "highest_NQR_line_MHz": 24.3}, "O": {"Vzz_1e21_V_per_m2": -0.37, "asymmetry": 0.0, "isotope": "17O", "quadrupole_coupling_size_MHz": 0.23, "highest_NQR_line_MHz": 0.069}, "Cl": {"Vzz_1e21_V_per_m2": -3.12, "asymmetry": 0.0, "isotope": "35Cl", "quadrupole_coupling_size_MHz": 6.16, "highest_NQR_line_MHz": 3.08}}}, "structure": {"origin_choice": 2, "cell": {"a": 3.887, "c": 7.377}, "sites": [["Bi", "2c", 0.25, 0.25, 0.17], ["O", "2a", 0.75, 0.25, 0], ["Cl", "2c", 0.25, 0.25, 0.6492]], "relaxed_in": "r²SCAN+rVV10", "starting_structure": "a measured one from the Crystallography Open Database"}, "ground_state": {"method": "r²SCAN+rVV10", "program": "dft", "energy_above_hull_meV_per_atom": 0, "magnetic_order": "none"}, "notes_on_the_results": {"notes": ["By Löwdin's projections, Bi's p orbital along the axis of Vzz holds 0.59 electrons, and the two across it 0.54 each on average. These counts move charge from anions to cations, so they compare only between sites with like neighbours, and to about 0.03 electron. In our tests an imbalance of under 0.2 electron followed the gradient poorly."]}, "run_times": {"this_property": ["r²SCAN+rVV10 single point with electric field gradients (6 atoms, 384 k-points, 800 eV cutoff): 13 s on 4 vCPUs (AMD EPYC).", "r²SCAN+rVV10 single point (6 atoms, 384 k-points): 9 s on 4 vCPUs (Intel Xeon).", "Together these used 88 vCPU-seconds."]}}